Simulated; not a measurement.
{"formula": "MgNi6Ge6", "space_group": "P6/mmm", "property": "optical response and colour of a metal", "method": {"name": "r²SCAN", "program": "dft", "known_error": "In our tests on 21 metals, its reflectance near 633 nm missed the measured one by 4 percentage points in the median, but by 19 to 28 in copper, TiN and AuAl₂, and in an earlier test by 38 in VN."}, "notes": ["The spectrum is that of independent particles, without local fields or spin–orbit coupling. The free electrons' damping isn't calculated, but taken as 0.1 eV. The transitions between bands are smeared by 0.1 eV, and their lifetimes, which would smooth peaks and dips, are left out.", "A reflectance is a flat surface's at normal incidence, and the colour is that of its mirror reflection in daylight. They and ε are means over polarisations. The film is free-standing and has that mean ε, and the sunlight is AM1.5G. The sphere is far smaller than the wavelength, and a value for a range is a mean over photon energy. The dip is the lowest clear local minimum from 390 to 750 nm, and its place is only rough.", "The lowest plasmon is taken as the first energy at which ε₁ rises through zero with an ε₂ under 2, or under 5 if that zero is sharp. The strongest peak of energy loss can lie far higher. Over 8 eV ε₁ often grazes zero, so the plasmon can be many eV wide, and another zero could have counted. Its energy hasn't been tested against measurement."], "structure": {"cell": {"a": 5.042, "c": 7.79}, "sites": [["Mg", "1a", 0, 0, 0], ["Ni", "6i", 0.5, 0, 0.2504], ["Ge", "2c", "1/3", "2/3", 0], ["Ge", "2d", "1/3", "2/3", 0.5], ["Ge", "2e", 0, 0, 0.3397]], "relaxed_in": "r²SCAN", "starting_structure": "a calculated one from the Materials Project"}, "values": {"unscreened_plasma_energy_of_free_electrons_eV": 3.95, "least_unscreened_plasma_energy_over_polarisations_eV": 3.12, "polarisation_of_plasmon_and_onset": "along c", "lowest_plasmon_eV": 18.19, "interband_onset_eV": null, "reflectance_percent": {"450 nm": 40, "550 nm": 53, "633 nm": 55, "650 nm": 55}, "permittivity_at_633_nm": {"ε1": -0.96, "ε2": 21}, "dip_in_reflectance": {"wavelength_nm": 440, "reflectance_percent": 40}, "interband_ε2": {"0.5 eV": 73, "0.75 eV": 53, "1 eV": 30, "1.25 eV": 25, "1.5 eV": 29, "2 eV": 20, "3 eV": 13, "5 eV": 14}, "plasmonic_quality_−ε1/ε2_at_633_nm": 0.05, "colour_CIELAB": {"L*": 78, "a*": -1, "b*": 12, "C*": 12}, "sunlight_absorbed_by_an_opaque_piece_percent": 43, "daylight_through_a_10_nm_film_percent": 26, "width_of_hyperbolic_range_eV": 0.0, "absorption_of_a_small_sphere_in_water_um2_per_um3": {"400 to 700 nm": 15, "700 to 1350 nm": 4.9}, "mean_interband_ε2_from_800_to_2500_nm": 39}, "ground_state": {"method": "r²SCAN", "program": "dft", "energy_above_hull_meV_per_atom": 74, "magnetic_order": "none"}, "notes_on_the_results": {"notes": ["The free electrons' plasma energy is 3.95 eV (3.1 across c and 5.2 along c). The plasmon is given for light polarised along c, where the crystal conducts best. That polarisation's ε₁ first rises through zero at 2.66 eV, but with an ε₂ of 11 that is too damped to count as a plasmon. The lowest zero that is sharp, or has little loss, is the plasmon at 18.19 eV.", "Up to 8 eV, the mean ε₂ of the transitions between bands has a local peak of 16 at 4.2 eV. For light polarised along c, the ε₂ of the transitions between bands is already over 1 at 0.3 eV, the lowest energy that is looked at, so no onset is given. A clear window, in which it stays under 1 just above the plasmon, is looked for only where the plasmon lies under 5 eV.", "At 633 nm, by axis, ε is 0.78 + 20i across c and −4.4 + 22i along c. Depending on the polarisation, it reflects 53% across c and 59% along c, a contrast of 6 points.", "Between 0.5 and 5 eV, a small sphere of it in water absorbs with its most prominent peak at 2.64 eV, where its cross-section for each volume is 21 μm² per μm³ and ε is −0.69 + 11i for the polarisation that absorbs most. By 5 eV that cross-section has risen further, to 40. The sphere's plasmon needs ε₁ near −3.5 and a small ε₂.", "From 3.93 eV to 4.57 eV, ε₁ is negative for one polarisation and positive for another, and that is the widest of several such stretches. But to count as hyperbolic it has to be larger in size than ε₂ in both, and no such range is 0.05 eV wide. Within that stretch it comes nearest at 4.28 eV, where ε is 2.0 + 16i across c and −1.8 + 15i along c."]}, "run_times": {"this_property": ["r²SCAN single point with independent-particle optics (13 atoms, 486 k-points, 85 empty bands): 57 min on 4 vCPUs (AMD EPYC)."]}}